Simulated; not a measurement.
{"formula": "Sr2Si2Se5", "space_group": "P2_1/c", "property": "point defect", "of": {"defect": "I on Se's site", "site": ["Se", "4e", 0.3311, 0.5086, 0.2872]}, "method": {"name": "HSE06 supercell at one k-point, with the atoms held where r²SCAN+rVV10 left them after a search in PBEsol, and corrected for its size", "program": "VASP 6.6.1, with our DFT code for the band gap and the permittivities, and pydefect 0.10.1 for the correction"}, "notes": ["Charges from +1 to −1 were calculated, in a supercell of 72 atoms whose images lie 12.0 Å apart. There, at one mean-value k-point, away from Γ, VASP relaxed twelve defect structures with PBEsol, and then, with r²SCAN+rVV10, the best at each charge that the defect held. A relaxation stops, often at its first step in the second functional, once it is predicted to gain under 4 meV more in the first or 8 meV in the second, and that gain is counted. One that runs out of steps may have up to 50 meV left. The size correction (after Kumagai and Oba) uses a static permittivity of 10.3 to 12.6 by axis. Of three sites it is on the one that is lowest at a charge of +1, by 0.53 and 0.62 eV in PBEsol. Its other charges were started only there, and on another site its levels may differ. Of the five sites that Se has, only three were calculated.", "Only the nearest neighbours are listed, so longer bonds may be left out.", "The remaining notes are on the crystal's structure and ground state.", "The gap in r²SCAN+rVV10 is typically 20 to 30% too narrow, by our tests."], "caution": "Some of these results are doubtful; see the notes after them.", "values": {"host_band_gap_eV": 2.85, "stable_charges": null, "transition_levels": [{"charges": "+1/-1", "above_valence_band_eV": null, "below_conduction_band_eV": null}]}, "structure": {"cell": {"a": 8.367, "b": 12.18, "c": 12.033, "beta": 130.97}, "sites": [["Sr", "4e", 0.0165, 0.1614, 0.4681], ["Sr", "4e", 0.4546, 0.6987, 0.521], ["Si", "4e", 0.161, 0.0507, 0.1583], ["Si", "4e", 0.49, 0.0174, 0.6911], ["Se", "4e", 0.0735, 0.2001, 0.2193], ["Se", "4e", 0.0937, 0.0845, 0.9386], ["Se", "4e", 0.2602, 0.5557, 0.9646], ["Se", "4e", 0.3311, 0.5086, 0.2872], ["Se", "4e", 0.4732, 0.7055, 0.7935]], "relaxed_in": "r²SCAN+rVV10", "starting_structure": "a guess, made by putting other elements into another crystal's structure, and relaxing or resizing it with learned potentials"}, "ground_state": {"method": "r²SCAN+rVV10", "program": "our DFT code", "energy_above_hull_meV_per_atom": 0, "magnetic_order": "none"}, "notes_on_the_results": {"notes": ["VASP then ran HSE06 on three of the defect's structures and on the perfect cell, with the atoms held. Those are the states that were stable in r²SCAN or might become so, and the hybrid hasn't tested any other charge. The valence-band top is the perfect cell's highest level, moved by r²SCAN's step from its k-point to the true top, and the gap of 2.8 eV is HSE06's by our DFT code.", "The study in r²SCAN has these doubts. At a charge of −1, but for the move of the conduction-band bottom to HSE06's, electrons are bound hardly more deeply than in the perfect crystal, if at all, and may lie on the host. So that charge isn't counted. Whether a charge more negative than +1 is stable isn't known, since that turns on an energy that this method can't give. The hybrid ran only on its structures, so a level beside a charge of −1 isn't settled here either.", "As the Fermi level rises through the gap, the defect's charge seems to go from +1 to −1. (+1/−1) isn't settled: at a charge of 0, the study in r²SCAN, with self-interaction taken out, traps its electron, and the hybrid binds it less than that study does, and by under 0.6 eV if at all, on a structure from that study. Whatever that state's energy, the charges +1 and −1 cross 2.37 eV above the valence-band top and 0.48 eV below the conduction-band bottom, so the donor level is at least that deep. The charge of −1 may not be stable at all, since the state at a charge of 0 may lie lower.", "Counting from the valence-band top, the study from r²SCAN+rVV10's energies, in the same gap, has (+1/−1) at 2.33 eV. Not all of that study's levels are settled.", "At a charge of +1, it has 4 Sr at 3.20 to 3.66 Å, 1 Si at 3.44 Å and 6 Se at 3.62 to 3.79 Å, where Se had 1 Si at 2.28 Å, 4 Sr at 3.08 to 3.56 Å and 6 Se at 3.54 to 3.82 Å, and one Si atom has moved 1.0 Å away from the defect's site. At a charge of −1, it has 4 Sr at 3.25 to 3.44 Å, 1 Si at 3.52 Å and 7 Se at 3.60 to 3.94 Å, where Se had 1 Si at 2.28 Å, 4 Sr at 3.08 to 3.56 Å and 7 Se at 3.54 to 3.91 Å, and one Si atom has moved 1.3 Å away from the defect's site.", "These further numbers aren't settled. A state at a charge of 0 isn't counted, since a carrier is bound less than in r²SCAN with its self-interaction taken out. If it is counted, then by HSE06's own states, at +1, 0 and −1, the metastable (+1/0) lies 0.22 eV below the conduction-band bottom.", "HSE06 often makes so wide a gap too narrow, by a few tenths of an eV or, in the widest, by over 2 eV, so levels may lie further from one edge or both than is given, and one just inside the true gap may be missed."], "on_the_method": {"known_error": "Twenty donors' levels were 0.13 eV from measured ones on average, but the eight deeper than 0.1 eV were 0.3 off and the worst 1.2."}}, "run_times": {"this_property": ["Our DFT code, r²SCAN single point (36 atoms, 12 k-points): 27 s on 4 vCPUs (AMD EPYC).", "Our DFT code, r²SCAN single point (36 atoms, 54 k-points): 24 s on 16 vCPUs (AMD EPYC).", "Our DFT code, r²SCAN single point with band energies, 4 runs (36 atoms): from 17 s (12 k-points, bands at 15 k-points) to 50 s (12 k-points, bands at 55 k-points) on 16 vCPUs, summing to 2.3 min.", "Our DFT code, HSE06 single point with band energies (36 atoms, 8 k-points, bands at 6 k-points): 12 min on 32 vCPUs (Intel Xeon).", "Our DFT code, r²SCAN DFPT Γ-point phonons, permittivity and Born charges with their ground state (36 atoms, 24 k-points, further k-points of its own for the field's response): 7.5 min on 16 vCPUs (Intel Xeon).", "pydefect, finite-size charge corrections, 28 runs: 2 to 5 s each on 4 vCPUs, summing to 79 s.", "Its runs, timed or not, include those on the perfect crystal, and the semilocal search for the defect's structures."]}}